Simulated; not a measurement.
{"formula": "B8O", "space_group": "Cm", "property": "band gap under pressure", "method": {"name": "r²SCAN, from cells of slightly less and more volume with the shape and atoms relaxed, at 0 K", "program": "dft", "known_error": "In our tests of r²SCAN on nine mostly stiff crystals without moments, the gap's dE/d ln V was on average 1.0 eV from the measured one and its dE/dP 7 meV per GPa, though a soft crystal's error per GPa can be many times that."}, "notes": ["The remaining notes are on the crystal's structure and ground state.", "The gap in r²SCAN is typically 20 to 30% too narrow, by our tests."], "values": {"gap_slope_with_pressure_meV_per_GPa": 8.0, "gap_slope_with_log_volume_eV": -1.74, "least_direct_gap_slope_with_log_volume_eV": null, "hydrostatic_bulk_modulus_GPa": 216}, "structure": {"cell": {"a": 8.77, "b": 5.301, "c": 9.117, "beta": 110.2}, "sites": [["B", "2a", 0, 0, 0], ["B", "2a", 0.0739, 0, 0.655], ["B", "2a", 0.2031, 0, 0.9864], ["B", "2a", 0.3724, 0, 0.1438], ["B", "2a", 0.4973, 0, 0.4758], ["B", "2a", 0.5792, 0, 0.1527], ["B", "2a", 0.7053, 0, 0.4829], ["B", "2a", 0.8664, 0, 0.6534], ["B", "4b", 0.0023, 0.2204, 0.2065], ["B", "4b", 0.0751, 0.2609, 0.9216], ["B", "4b", 0.0768, 0.2349, 0.4134], ["B", "4b", 0.2022, 0.1659, 0.8186], ["B", "4b", 0.2068, 0.3305, 0.3138], ["B", "4b", 0.3672, 0.3344, 0.8245], ["B", "4b", 0.3714, 0.1698, 0.3094], ["B", "4b", 0.4949, 0.2373, 0.7179], ["O", "2a", 0.1029, 0, 0.5047], ["O", "2a", 0.4654, 0, 0.6264], ["O", "2a", 0.6107, 0, 0.0067]], "relaxed_in": "r²SCAN", "starting_structure": "a calculated one from the Materials Project"}, "ground_state": {"method": "r²SCAN", "program": "dft", "energy_above_hull_meV_per_atom": 20, "band_gap_eV": 2.45, "magnetic_order": "none"}, "notes_on_the_results": {"notes": ["With 2% less and more volume (steps of 0.02 in ln V), and the shape and atoms relaxed, the pressure changes by +4.48 and −4.16 GPa, which is a bulk modulus of 216 GPa. Each 1% of volume changes a by 0.36%, b by 0.31% and c by 0.33%, and the angles too.", "The r²SCAN gap changes by +36 meV when squeezed and by −33 meV when stretched, so dE/d ln V is −1.74 eV and dE/dP is 8.0 meV per GPa.", "The least direct gap is given no slope, since the cell folds the bands of a smaller one."]}, "run_times": {"this_property": ["r²SCAN relaxation in a fixed cell, 5 runs (27 atoms, 192 k-points): from 30 s (1 step) to 72 s (5 steps) on 4 vCPUs, summing to 4.0 min.", "r²SCAN relaxation in a fixed cell, 2 runs (27 atoms, 192 k-points): 15 s (3 steps) and 25 s (2 steps) on 16 vCPUs (AMD EPYC).", "r²SCAN single point with band energies, 3 runs (27 atoms, 63 k-points): from 8 s to 10 s (both of those: bands at 57 k-points) on 16 vCPUs (AMD EPYC), summing to 27 s.", "Together these used 34 vCPU-minutes."]}}